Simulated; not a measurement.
{"material": "amorphous As₃₆Se₆₄", "family": "selector and phase-change alloys", "design": {"base": "Se", "second": "As", "second_percent": 36, "third": null, "third_percent": 0, "fourth": null, "fourth_percent": 0}, "nominal_atomic_percent": {"As": 36.0, "Se": 64.0}, "method": "One cell of this glass, which learned potentials quenched from the melt and DFT then relaxed. One cell's values scatter about the glass's. The melts were cooled under a load, which was chosen to bring six trial glasses near their measured densities. So fast a quench leaves more disorder than a real glass has, and the composition may really crystallise or unmix. VASP then calculated the cells in r²SCAN+rVV10 at one k-point, without spin. A learned potential proposes how the ions follow a strain or a field, and directions in which it slides are pinned. That can leave one cell's modulus a fifth too high. The moduli are Voigt's averages, an upper bound. Neighbours are counted within 0.4 Å of the sum of their covalent radii but not across four-membered rings, and their means are over the atoms. The mean bond length averages each kind of bond's median. The formation energy is from the elements' crystals and molecules, with no correction. The electrons' responses are plain r²SCAN's. The spectrum is of independent electrons on a finer mesh, with the empty bands raised by HSE06's shift. Tauc's line is fitted where α is 100,000 to 400,000 per cm. The index is at 1550 nm, from that spectrum alone. The index leaves out the defects' absorption, below the Tauc gap or under 0.25 eV in r²SCAN. A nearly gapless cell's index can be a fifth from the others'.", "check_against_measurements": {"summary": "Against measurements on chalcogenide films and glasses, this method's mean error, and its root-mean-square error in a change, were: density 3% low and 4% (32 cases, and 1 with no value); Young's modulus 14% low and 20% (32 cases); index 7% high and 11% (18 cases); dielectric constant κ 4% high and 24% (8 cases, and 2 with no value); Tauc gap 22% low and 29% (27 cases). Over amorphous materials of all sorts, they were 1% high and 2% for 50 bond lengths, and 1% high and 13% for 53 coordination numbers. Between like materials the Tauc gap did no better than predicting no change. There were too few cases to judge dielectric constant κ. No formation energy or thermal conductivity was compared.", "properties": {"density": {"bar": "met", "least_change_taken_as_resolved": "10%"}, "Young's modulus": {"bar": "missed, with an error in a change of 20%, against a bar of 13% and 44% for predicting no change", "least_change_taken_as_resolved": "22%"}, "refractive index": {"bar": "missed, with an error in a change of 11%, against a bar of 3.5% and 22% for predicting no change", "least_change_taken_as_resolved": "13%"}, "mean bond length": {"bar": "missed, with an error in a change of 2.7% among films, against a bar of 2% and 22% for predicting no change", "least_change_taken_as_resolved": "4%"}, "mean coordination number": {"bar": "missed, with an error in a change of 13% (15% among films), against a bar of 10% and 69% for predicting no change", "least_change_taken_as_resolved": "17%"}}, "failed": {"Tauc gap, between like materials": "an error in a change of 29%, against a bar of 9% and 24% for predicting no change"}}, "atoms_in_the_cell": {"As": 36, "Se": 64}, "density_g_per_cm3": 4.216, "youngs_modulus_gpa": 8.75, "mean_coordination": 2.36, "mean_bond_length_angstrom": 2.418, "formation_energy_ev_per_atom": -0.024, "bulk_modulus_gpa": 10.381, "shear_modulus_gpa": 3.218, "failures": [], "structure_from_the_learned_potential": {"cubic_cell_side_angstrom": 14.323, "positions_angstrom": {"As": [[4.496, 3.983, 7.059], [13.75, 5.43, 11.385], [3.644, 3.419, 2.724], [6.217, 10.666, 5.234], [6.138, 2.687, 10.195], [1.499, 2.69, 11.091], [12.754, 2.643, 3.074], [6.523, 2.264, 13.715], [9.552, 9.784, 4.412], [3.703, 8.368, 5.727], [12.455, 13.844, 0.253], [0.349, 13.745, 7.27], [12.825, 10.75, 7.578], [4.577, 8.858, 9.824], [9.067, 0.102, 5.306], [8.364, 5.409, 12.361], [5.162, 0.215, 2.04], [6.677, 9.808, 12.756], [9.217, 7.973, 0.713], [13.219, 4.498, 0.411], [3.608, 12.947, 6.776], [10.497, 8.328, 9.479], [1.652, 13.253, 0.398], [6.505, 2.356, 4.532], [3.101, 5.588, 9.761], [0.215, 9.677, 0.376], [9.823, 12.825, 10.431], [1.366, 7.695, 3.219], [7.578, 0.201, 8.836], [9.997, 12.277, 2.539], [12.191, 7.481, 3.424], [4.725, 11.214, 1.41], [13.039, 14.123, 5.458], [0.341, 2.676, 5.913], [9.286, 12.227, 13.842], [6.093, 8.038, 1.99]], "Se": [[3.55, 6.04, 5.08], [2.258, 11.453, 9.945], [1.808, 7.036, 8.272], [6.83, 8.613, 10.676], [9.063, 5.225, 8.586], [0.83, 13.521, 12.439], [3.449, 1.565, 1.111], [8.545, 3.004, 12.597], [11.622, 11.698, 13.787], [10.772, 7.958, 5.341], [12.465, 7.341, 8.456], [5.543, 13.101, 0.111], [6.774, 3.876, 6.371], [0.123, 3.417, 9.394], [14.075, 1.231, 12.026], [9.278, 14.143, 12.395], [6.04, 8.246, 5.359], [11.303, 8.827, 1.626], [4.173, 10.807, 11.147], [9.061, 10.232, 12.471], [3.185, 7.482, 11.238], [12.414, 1.853, 6.516], [13.793, 9.151, 9.083], [5.213, 5.842, 8.565], [5.418, 1.155, 11.872], [3.491, 2.237, 4.755], [2.986, 9.447, 3.634], [9.977, 0.363, 8.858], [6.976, 14.255, 6.513], [12.72, 7.404, 12.652], [3.11, 13.468, 9.112], [14.186, 2.418, 1.151], [10.571, 10.496, 8.374], [1.378, 4.717, 12.631], [1.502, 11.885, 6.239], [6.049, 3.88, 2.692], [8.75, 7.525, 8.004], [14.211, 9.184, 12.371], [6.932, 10.314, 2.056], [4.944, 11.023, 7.301], [11.267, 4.092, 1.82], [13.88, 9.168, 3.798], [0.658, 0.794, 4.39], [6.254, 7.698, 13.874], [14.035, 12.9, 1.8], [8.968, 2.331, 4.371], [1.398, 7.63, 0.821], [2.121, 10.995, 13.985], [10.137, 5.274, 10.638], [12.279, 3.916, 12.559], [7.593, 12.267, 9.675], [10.1, 6.028, 13.956], [10.768, 0.128, 1.891], [7.996, 13.165, 3.536], [13.359, 12.624, 8.97], [8.15, 6.979, 2.63], [1.535, 5.769, 6.354], [4.248, 2.206, 8.793], [5.26, 4.287, 13.657], [13.942, 4.347, 4.321], [11.249, 11.536, 4.473], [8.349, 10.596, 6.373], [3.961, 12.716, 3.15], [5.455, 4.798, 11.324]]}}, "structure_relaxed_by_dft": {"cubic_cell_side_angstrom": 14.507, "positions_angstrom": {"As": [[4.666, 4.219, 7.449], [0.053, 4.781, 11.531], [3.662, 3.479, 2.726], [6.202, 10.675, 5.171], [6.437, 2.991, 10.541], [1.558, 1.817, 11.346], [13.045, 2.54, 3.094], [6.912, 2.472, 14.053], [9.606, 9.925, 4.45], [3.583, 8.441, 5.415], [12.619, 13.963, 0.496], [0.389, 13.876, 7.218], [13.041, 10.918, 7.773], [4.424, 9.306, 10.044], [9.069, 0.194, 5.381], [8.461, 5.567, 12.607], [5.107, 0.096, 2.265], [6.757, 10.268, 12.797], [9.611, 8.354, 0.598], [13.587, 4.195, 0.318], [3.722, 12.978, 6.519], [10.553, 8.67, 9.521], [1.527, 13.027, 0.367], [6.49, 2.53, 4.705], [3.154, 5.92, 9.949], [14.356, 9.671, 0.61], [9.975, 13.115, 10.499], [1.276, 7.422, 3.025], [7.724, 0.418, 8.951], [10.023, 12.465, 2.655], [12.176, 7.468, 3.504], [4.852, 11.37, 1.135], [13.261, 14.291, 5.436], [0.611, 2.654, 5.832], [9.369, 12.605, 13.984], [6.278, 8.119, 1.68]], "Se": [[3.395, 6.046, 5.233], [2.391, 12.215, 9.97], [1.819, 7.268, 8.442], [6.759, 9.121, 10.668], [9.127, 5.486, 8.76], [0.454, 13.134, 12.702], [3.637, 1.57, 1.13], [8.875, 3.206, 12.805], [11.655, 11.897, 14.177], [10.789, 8.063, 5.399], [12.581, 7.595, 8.69], [5.748, 13.422, 0.231], [6.888, 4.003, 6.609], [0.376, 3.209, 9.736], [14.085, 0.775, 12.234], [9.609, 14.486, 12.521], [5.946, 8.25, 5.201], [11.486, 9.134, 1.877], [4.061, 11.293, 11.329], [9.134, 10.684, 12.484], [3.228, 7.76, 11.491], [12.828, 1.822, 6.602], [13.786, 9.418, 9.5], [5.326, 6.136, 8.841], [5.688, 1.472, 12.214], [3.477, 2.425, 4.809], [2.963, 9.15, 3.143], [10.125, 0.453, 8.889], [7.022, 0.04, 6.641], [12.664, 7.063, 12.825], [3.521, 13.881, 8.785], [14.505, 2.141, 1.203], [10.673, 10.782, 8.285], [1.821, 3.768, 12.838], [1.546, 11.93, 6.328], [6.044, 4.064, 2.871], [8.777, 7.779, 8.122], [13.201, 9.275, 12.935], [6.985, 10.412, 1.958], [4.961, 11.041, 7.219], [11.619, 3.938, 1.695], [14.094, 8.846, 4.024], [0.769, 0.707, 4.381], [6.467, 8.068, 13.748], [14.188, 12.823, 1.951], [8.916, 2.413, 4.404], [0.774, 7.475, 0.674], [1.812, 10.717, 14.138], [10.177, 5.645, 10.819], [12.642, 3.706, 12.631], [7.694, 12.671, 9.835], [10.626, 6.338, 14.116], [10.92, 0.115, 2.102], [8.026, 13.385, 3.646], [13.563, 12.896, 9.016], [8.41, 7.066, 2.213], [1.427, 5.913, 6.584], [4.456, 2.574, 9.272], [5.75, 4.582, 14.07], [14.277, 4.301, 4.263], [11.257, 11.72, 4.601], [8.296, 10.594, 6.375], [3.804, 12.596, 2.953], [5.817, 5.142, 11.723]]}}, "run_times": ["melt and quench on a learned NEP in LAMMPS, and an anneal on PET-MAD-S 1.6, 6 runs (100 atoms): 827 to 885 s each on 4 vCPUs (AMD EPYC, Intel Xeon).", "r²SCAN+rVV10 relaxation in VASP, 6 runs (100 atoms): 486 to 1,568 s each on 16 vCPUs (AMD EPYC).", "r²SCAN response to a field in VASP, 4 runs (100 atoms): 965 to 2,061 s each on 16 vCPUs (AMD EPYC).", "r²SCAN+rVV10 force constants in VASP, 4 runs (100 atoms): 371 to 847 s each on 16 vCPUs (AMD EPYC, Intel Xeon).", "r²SCAN+rVV10 elastic constants in VASP, 6 runs (100 atoms): 605 to 753 s each on 16 vCPUs (AMD EPYC, Intel Xeon).", "HSE06 levels in VASP, 4 runs (100 atoms): 133 to 297 s each on 16 vCPUs (AMD EPYC).", "r²SCAN optical spectrum in VASP, 4 runs (100 atoms): 310 to 749 s each on 16 vCPUs (AMD EPYC, Intel Xeon)."]}